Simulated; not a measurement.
{"formula": "HoAs", "space_group": "Fm-3m", "property": "Seebeck coefficient against doping and temperature", "of": {"carriers": "electrons"}, "method": {"name": "Boltzmann equation at a constant relaxation time, on r²SCAN's bands with spin–orbit coupling", "program": "VASP 6.6.1 and BoltzTraP2 26.3.1", "known_error": "In our tests on six undoped semimetals at 300 K, it had the wrong sign in four, and missed the measured coefficients by 9 to 177 μV/K. In later tests with our DFT code on ScAs and WSi₂, whose bands overlap by over 1 eV, it had the right signs, and missed their small coefficients by up to 7 μV/K. Our only test on a doped crystal whose bands overlap by over 0.1 eV in r²SCAN was Cu₃SbSe₄, which is really a semiconductor, and there it missed measured coefficients by up to 340 μV/K."}, "notes": ["The bands are VASP's, with its own PAW files, since our DFT code can't give spin–orbit coupling with the PAW files that we made to hold 4f in the core. So their gap without the coupling can differ from the ground state's.", "Each mass is that of one parabolic band with as many electrons and the same conductivity or Seebeck coefficient. Those are of the electrons alone, and count the undoped crystal's own among them.", "While one sign of carrier conducts, the coefficient depends on how the relaxation time changes with energy, and not on its length. The second set of values has scattering in proportion to the density of states, which in doped crystals missed measurements by more, nearly always falling short, and sometimes had the wrong sign. Among undoped semimetals it had the measured sign in CoSi, NbP, NbAs, TaAs and ScAs, but on r²SCAN's bands not in Fe₂VAl.", "Doping only moves the Fermi level in the static crystal's bands, which is crude at 10²¹ per cm³. Phonon drag and polarons are left out, and whether the crystal can be so doped or so heated isn't calculated.", "The remaining notes are on the crystal's structure and ground state.", "Ho is calculated as trivalent, with its 4f electrons held in the core, so their moment and levels are left out. Its PAW file is pslibrary's, regenerated with an added f projector that was set by agreement with VASP."], "caution": "Some of these results are doubtful; see the notes after them.", "structure": {"cell": {"a": 5.774}, "sites": [["Ho", "4a", 0, 0, 0], ["As", "4b", 0.5, 0.5, 0.5]], "relaxed_in": "r²SCAN", "starting_structure": "a measured one from the Crystallography Open Database"}, "values": {"net_doping_per_cm3": [1e+18, 1e+19, 1e+20, 1e+21], "seebeck_coefficient_microvolt_per_K": {"300 K": [-7, -7, -9, -12], "600 K": [-14, -14, -16, -24], "900 K": [-19, -19, -22, -35]}, "seebeck_coefficient_with_scattering_by_density_of_states_microvolt_per_K": {"300 K": [-6, -6, -7, -5], "600 K": [-11, -11, -12, -10], "900 K": [-14, -14, -15, -15]}, "conductivity_over_relaxation_time_1e18_per_ohm_m_s": {"300 K": [80, 80, 83, 120], "600 K": [82, 82, 84, 120], "900 K": [85, 85, 87, 120]}, "undoped_seebeck_coefficient_microvolt_per_K": {"300 K": -7, "600 K": -14, "900 K": -19}, "undoped_seebeck_coefficient_with_scattering_by_density_of_states_microvolt_per_K": {"300 K": -6, "600 K": -11, "900 K": -14}, "undoped_conductivity_over_relaxation_time_1e18_per_ohm_m_s": {"300 K": 80, "600 K": 82, "900 K": 85}, "undoped_carriers_of_each_sign_per_cm3": {"300 K": 3.3e+20, "600 K": 3.5e+20, "900 K": 3.7e+20}, "fermi_level_above_the_conduction_band_bottom_eV": {"300 K": [0.34, 0.34, 0.37, 0.62], "600 K": [0.34, 0.34, 0.37, 0.62], "900 K": [0.34, 0.34, 0.37, 0.62]}, "conductivity_mass_in_electron_masses": {"300 K": [0.2, 0.2, 0.2, 0.27], "600 K": [0.2, 0.2, 0.21, 0.27], "900 K": [0.21, 0.21, 0.22, 0.27]}, "seebeck_mass_in_electron_masses": {"300 K": [0.48, 0.48, 0.49, 0.6], "600 K": [0.49, 0.49, 0.5, 0.6], "900 K": [0.51, 0.51, 0.52, 0.61]}, "highest_power_factor_over_relaxation_time_1e10_W_per_m_K2_s": {"300 K": 1.8, "600 K": 7.2, "900 K": 16}, "doping_at_that_power_factor_per_cm3": {"300 K": 1e+21, "600 K": 1e+21, "900 K": 1e+21}, "seebeck_coefficient_at_that_power_factor_microvolt_per_K": {"300 K": -12, "600 K": -24, "900 K": -35}, "overlap_of_these_bands_eV": 0.86}, "ground_state": {"method": "r²SCAN", "program": "our DFT code", "energy_above_hull_meV_per_atom": 0, "magnetic_order_without_4f_moments": "none"}, "notes_on_the_results": {"notes": ["The undoped crystal's own electrons and holes change the coefficient by 10 μV/K or more up to 10²⁰ per cm³ at 300 K, up to 10²¹ at 600 K and up to 10²¹ at 900 K, and the second set's often at heavier doping and lower temperature too. Those values hang on the overlap, and on giving electrons and holes the same relaxation time. r²SCAN can close a real gap. In our DFT code and without spin–orbit coupling, HSE06 gives these bands no gap.", "The bands have an overlap of 0.86 eV, against an overlap of 0.71 eV without spin–orbit coupling. A narrow gap or an overlap can change much with the method, and these results with it. The 4f electrons of Ho are held in the core. That leaves out their moments, which would scatter the carriers, and their levels, which may lie in the gap and trap them.", "Within 0.3 eV of their bottom, the conduction bands have minima at X (3 valleys). Valleys with a barrier of under 15 meV between them count as one.", "BoltzTraP2 interpolated the bands from 525 k-points that symmetry leaves distinct, and misses further points in and around the overlap by about 1 meV.", "If the real crystal has a gap, even HSE06 may leave it too narrow or closed, since the structure was relaxed without one, which can move the bonds that set it.", "The undoped values hang on the overlap, and the coefficient above all on the assumption that electrons and holes have the same relaxation time.", "The highest power factor is sought among the dopings of 10¹⁷ to 10²¹ per cm³ that give the coefficient the carriers' own sign, and leave the Fermi level within 0.5 eV of the overlap. At 300, 600 and 900 K it is still rising at one of those limits. At 300, 600 and 900 K its coefficient is under 100 μV/K in size, so the carriers' own conduction of heat would leave a poor thermoelectric."]}, "run_times": {"this_property": ["VASP, r²SCAN single point, 2 runs (2 atoms): 12 s (5×5×5 k-mesh, light settings) and 36 s (13×13×13 k-mesh) on 4 vCPUs (AMD EPYC).", "VASP, r²SCAN single point with band energies (2 atoms, 1,024 k-points, bands at 96 k-points): 40 s on 4 vCPUs (AMD EPYC).", "VASP, r²SCAN+SOC single point with band energies, 4 runs (2 atoms, 1,024 k-points): from 3.2 min (bands at 35 k-points) to 9.0 min (bands at 191 k-points) on 4 vCPUs (AMD EPYC), summing to 25 min.", "BoltzTraP2, band interpolation and Boltzmann transport (2 atoms, 5 bands, 525 irreducible k-points): 39 s on 4 vCPUs (AMD EPYC).", "BoltzTraP2, band interpolation and search for valleys (2 atoms, 5 bands, 525 irreducible k-points): 44 s on 4 vCPUs (AMD EPYC).", "Together these used 1.9 vCPU-hours."]}}